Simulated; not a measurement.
{"formula": "CaLaZnSn", "space_group": "F-43m", "property": "relaxed structure and formation energy", "method": {"name": "r²SCAN", "program": "dft", "known_error": "On alloys and other crystals with few anions or none in our tests, it missed measured formation enthalpies by 0.05 eV per atom and volumes by 1.5% on average. Its competing phases and elements may have used any of our builds. Put on one zero, their energies agreed within 0.13 meV per atom in nine of ten, but about one magnetic run in fifty ended in another state."}, "notes": ["A learned potential took the relaxation's first steps, and DFT finished it. No distortion of lower symmetry was looked for, except any that an order of spins or orbitals brings, so the crystal may be unstable against one.", "The values with spin–orbit coupling rest on a further run, with no atom moved. All the others leave it out.", "The hull is built from a list of measured and predicted phases of these elements, in the same method. Most of those were relaxed by a learned potential and then loosely by DFT, which in a few left the potential's cell as it was.", "The states at the Fermi level are averaged over about 0.1 eV.", "Our list of phases has no other structure of this formula, so none was compared.", "r²SCAN puts grey tin, the reference for Sn, about 0.1 eV per atom too far below white tin, the metal (against the real difference in Mehl et al., arXiv:2010.07168). So a metal's formation energy can be about 0.1 eV too high for each Sn atom, as our fit to measured intermetallics also finds, with a wide scatter. That changes its energy above the hull only where elemental Sn is a competing phase."], "values": {"formation_energy_eV_per_atom": -0.569, "energy_above_hull_meV_per_atom": 117, "cohesive_energy_eV_per_atom": 3.26, "band_gap_eV": 0.0, "states_at_fermi_level_per_eV_per_atom": 0.76, "unenhanced_sommerfeld_coefficient_mJ_per_K2_per_mol_of_atoms": 1.79, "density_g_per_cm3": 5.42, "volume_Å3_per_atom": 27.8, "magnetic_order": "none", "formation_energy_with_spin_orbit_eV_per_atom": -0.57, "band_gap_with_spin_orbit_eV": 0.0, "states_at_fermi_level_with_spin_orbit_per_eV_per_atom": 0.75, "dimensions_of_bonding": 3, "is_polar": false, "nearest_neighbours_Å": {"Ca–Sn": 3.31, "Ca–Zn": 3.31, "La–Zn": 3.31}, "neighbours": {"Ca": "4 Zn at 3.31 Å, 4 Sn at 3.31 Å and 6 La at 3.82 Å", "La": "4 Zn at 3.31 Å, 4 Sn at 3.31 Å and 6 Ca at 3.82 Å", "Zn": "4 Ca at 3.31 Å and 4 La at 3.31 Å", "Sn": "4 Ca at 3.31 Å and 4 La at 3.31 Å"}, "shortest_distances_of_other_pairs_Å": {"Zn–Sn": 3.82}, "lowest_mixture_of_other_formulas": [{"formula": "Ca2Sn", "space_group": "Pnma", "share_of_atoms": 0.375, "formation_energy_eV_per_atom": -0.766, "structure_is_from": "the Materials Project"}, {"formula": "La4Sn3", "space_group": "I-43d", "share_of_atoms": 0.292, "formation_energy_eV_per_atom": -0.931, "structure_is_by_analogy": true}, {"formula": "LaZn4", "space_group": "Cmcm", "share_of_atoms": 0.208, "formation_energy_eV_per_atom": -0.372, "structure_is_from": "the Materials Project"}, {"formula": "LaZn2", "space_group": "Imma", "share_of_atoms": 0.125, "formation_energy_eV_per_atom": -0.4, "structure_is_from": "the Materials Project"}], "energy_above_that_mixture_meV_per_atom": 117}, "structure": {"cell": {"a": 7.634}, "sites": [["Ca", "4a", 0, 0, 0], ["La", "4b", 0.5, 0.5, 0.5], ["Zn", "4c", 0.25, 0.25, 0.25], ["Sn", "4d", 0.75, 0.75, 0.75]], "relaxed_in": "r²SCAN", "before_relaxation": {"source": "a calculated one from the Alexandria database", "space_group": "F-43m", "cell": {"a": 7.647}, "sites": [["Ca", "4a", 0, 0, 0], ["La", "4b", 0.5, 0.5, 0.5], ["Zn", "4c", 0.25, 0.25, 0.25], ["Sn", "4d", 0.75, 0.75, 0.75]]}}, "notes_on_the_results": {"notes": ["The formation energy is relative to fcc Ca, double hcp La, hcp Zn and grey Sn.", "No lower state came from starting with parallel or opposed spins."]}, "run_times": {"relaxation_and_ground_state": ["The learned potential PET-MAD, first guess at the structure, which DFT may not use (4 atoms): 10 s on 4 vCPUs (AMD EPYC).", "r²SCAN single point, 9 runs: from 5 s (4 atoms, 7×7×7 k-mesh, light settings) to 21 s (4 atoms, 5×5×5 k-mesh, spin-polarised) on 4 vCPUs, summing to 1.8 min.", "r²SCAN relaxation, 2 runs (4 atoms, 4 steps): 8 s (7×7×7 k-mesh) and 17 s (2,000 k-points) on 4 vCPUs.", "r²SCAN single point with band energies (4 atoms, 432 k-points, bands at 72 k-points): 10 s on 4 vCPUs (AMD EPYC).", "r²SCAN single point with density of states (4 atoms, 11×11×11 k-mesh): 12 s on 4 vCPUs (AMD EPYC).", "r²SCAN+SOC single point with density of states (4 atoms, 11×11×11 k-mesh): 8 s on 16 vCPUs (AMD EPYC).", "Together these used 13 vCPU-minutes."]}}